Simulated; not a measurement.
{"formula": "NdCoSi", "space_group": "P4/nmm", "property": "magnetic ordering temperature, exchange couplings and magnons", "method": {"name": "r²SCAN linear response, with a classical Monte Carlo", "program": "Our DFT code and UppASD 6.0.2"}, "notes": ["The spins are turned slightly, with all the electrons free to relax, and the energy is mapped on E = −Σ J e·e over pairs of unit vectors, so a positive J favours parallel spins.", "The Curie–Weiss temperature is much rougher than an ordering temperature, and can have the wrong sign where couplings compete.", "A coupling's neighbours are the number of such pairs that an atom of its first site has, on average.", "The remaining notes are on the crystal's structure and ground state.", "Nd is calculated as trivalent, with its 4f electrons held in the core, so their moment and levels are left out. Its PAW file is pslibrary's, regenerated with an added f projector that was set by agreement with VASP.", "r²SCAN can give a metal moments that are too large, or that the real one lacks, and can choose the wrong order."], "caution": "Some of these results are doubtful; see the notes after them.", "values": {"neel_temperature_without_4f_moments_K": 52, "mean_field_temperature_without_4f_moments_K": 81, "curie_weiss_temperature_without_4f_moments_K": -106, "model_keeps_the_order": true, "magnon_bandwidth_meV": 428, "fastest_magnon_speed_km_per_s": 110, "slowest_magnon_speed_km_per_s": 55, "mean_spins_with_what_they_induce_μB": {"Co": 0.54}, "chief_couplings": [{"pair": "Co–Co", "distance_Å": 2.85, "neighbours": 2, "spins": "opposed", "J_meV": -18.4}, {"pair": "Co–Co", "distance_Å": 2.85, "neighbours": 2, "spins": "parallel", "J_meV": 14.2}, {"pair": "Co–Co", "distance_Å": 4.03, "neighbours": 4, "spins": "opposed", "J_meV": -3.5}, {"pair": "Co–Co", "distance_Å": 5.7, "neighbours": 2, "spins": "parallel", "J_meV": 2.9}, {"pair": "Co–Co", "distance_Å": 5.7, "neighbours": 2, "spins": "parallel", "J_meV": 0.7}, {"pair": "Co–Co", "distance_Å": 6.38, "neighbours": 4, "spins": "opposed", "J_meV": -1.6}, {"pair": "Co–Co", "distance_Å": 6.38, "neighbours": 4, "spins": "parallel", "J_meV": -0.8}, {"pair": "Co–Co", "distance_Å": 8.07, "neighbours": 4, "spins": "parallel", "J_meV": -1.0}, {"pair": "Co–Co", "distance_Å": 9.05, "neighbours": 4, "spins": "parallel", "J_meV": 0.31}, {"pair": "Co–Co", "distance_Å": 9.05, "neighbours": 4, "spins": "parallel", "J_meV": 0.07}]}, "structure": {"origin_choice": 2, "cell": {"a": 4.033, "c": 7.024}, "sites": [["Nd", "2c", 0.25, 0.25, 0.31], ["Co", "2a", 0.75, 0.25, 0], ["Si", "2c", 0.25, 0.25, 0.8327]], "relaxed_in": "r²SCAN", "starting_structure": "a calculated one from the Materials Project"}, "measured": ["The measured magnetic order of its Nd atoms is antiferromagnetic, in ferromagnetic layers stacked + + − − along c, at 2 K, by neutron diffraction, on a powder (Welter et al., Journal of Alloys and Compounds, 1994). The calculation holds the 4f electrons of Nd in the core, and so leaves out their moments.", "The measured Néel temperature of its Nd atoms is 7 ± 1 K, by susceptibility and neutron diffraction, on a powder (Welter et al., Journal of Alloys and Compounds, 1994). The calculation holds the 4f electrons of Nd in the core, and so leaves out their moments.", "A real order can be non-collinear, or repeat over a longer distance than any of the few arrangements that are calculated."], "ground_state": {"method": "r²SCAN", "program": "our DFT code", "energy_above_hull_meV_per_atom": 0, "magnetic_order_without_4f_moments": "antiferromagnetic"}, "notes_on_the_results": {"notes": ["The state that began with all its spins parallel has moments of quite other sizes, and lies 10 meV per spin above this order in r²SCAN, which is far less than in the model. So its spins don't follow the model, and none of these values can be relied on.", "In this calculation it is a metal. The 4f spins of Nd are left out, since those electrons are held in the core. So these results are for the other spins alone. In the real crystal the 4f spins couple to those, which can change the order, its temperature and its magnons, most where the other spins' own couplings are weak.", "All of one atom's couplings add up to: Co +89.4 meV. In such a sum each counts as positive where it favours this order. The model fades them out between 12 and 24 Å, and each sum is of the faded ones, though the chief couplings are given whole. Pairs that the crystal's symmetry relates have different couplings in this order, which no Heisenberg model on a rigid lattice would give. One cause may be that the order strains the cell, so that the pairs' lengths differ from those listed by up to 0.05 Å. The couplings are therefore averaged for all but the magnons, and then add up to: Co +20.9 meV. In the model, parallel spins lie 24 meV per spin above this order, with the structure held.", "In the model this order is stable against every small turn, so no spiral, canting or other order lies lower.", "Moments this small change their size as they turn, which the model leaves out, so the temperatures may be wrong by a factor of two or more. Couplings that oppose this order cancel 44% of those that favour it. The Monte Carlo's figure is sensitive to errors in that share.", "The magnons are from linear spin-wave theory without anisotropy. The higher magnons would be broadened by the electrons' spin flips. The model holds these small moments at a fixed size, so its magnons may be far off.", "The response is on a k-mesh of 432 points, with a smearing of 0.1 eV.", "A metal's distant couplings converge slowly. In our test on 142 metals of up to 16 atoms, by the force theorem, a k-mesh 1.5 times as fine, with the couplings faded out by 36 Å, changed the mean-field temperature by a median 1%. It changed those stiffnesses and magnon speeds that we would give as values by a median 3%, and one in ten by over 14%, and it reversed the order's stability against small turns in 9 of the metals.", "The remaining notes are on the crystal's structure and ground state.", "Learned potentials relaxed some other structures of this formula and put them higher, and DFT didn't calculate them, so one may still be lower.", "In its magnetic order, a distortion strains the crystal by up to 0.9%, which is averaged out in the structure that is given."]}, "run_times": {"this_property": ["Our DFT code, r²SCAN single point (12 atoms, 72 k-points, spin-polarised, light settings): 14 s on 4 vCPUs (AMD EPYC).", "Our DFT code, r²SCAN single point with exchange couplings (12 atoms, 432 k-points, spin-polarised): 11 min on 16 vCPUs (Intel Xeon).", "UppASD, classical Heisenberg Monte Carlo temperature scan with the model's ground state and spin waves (4 spins and 2,020 couplings per cell, supercells of some thousands of spins): 6.8 min on 2 vCPUs (AMD EPYC).", "Together these used 3.3 vCPU-hours."]}}